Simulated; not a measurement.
{"material": "amorphous SiO₂/largely crystalline HfO₂ with an oxide layer of 50% In and 50% Nd", "family": "dipole layers between amorphous silica and largely crystalline hafnia", "design": {"dopant": "Nd", "codopant": "In", "share": 50}, "added_cations_1e14_per_cm2": {"In": 3.63, "Nd": 3.63}, "method": "Learned potentials made this structure. NEP89 quenched the two films, and PET-MAD relaxed them, and then, with every mass set to 25 u, melted the middle of the stack at 5000 K, held it at 3200 K for 4.5 ps, cooled it to 1400 K in 9 ps and then to 100 K, and relaxed it. r²SCAN in our DFT code at 500 eV (PAW, Γ point, dipole correction) then relaxed it for up to 12 steps, towards 0.12 eV/Å. Atoms tagged 0 stayed where the potentials put them, and those tagged 2 moved as one body. The undoped stacks' and crystalline oxides' values were calculated beforehand in our DFT code, with the same PAW files. A threshold shift is the vacuum step of a blank, which is the same stack with a layer of HfO₂, less this stack's. The learned potential is poor for open 4f shells, so it melted La in place of Nd, and only the DFT relaxation tells the two apart. There Nd is trivalent, with its 4f electrons held in the core, so their levels are left out of the gap.", "check_against_measurements": "This method missed its check: for six elements, differences between mean shifts were 0.32 V off, where 0.25 was allowed and predicting no change gives 0.44. That supports a large change's direction, and not its size. The other quantities are unchecked. No measured shift was compared for In. No measured shift was compared for Nd.", "limits": "There is no silicon channel, gate metal or fixed charge, and the layer was put at the interface by hand. The potentials have no explicit long-range electrostatics. PET-MAD's energies favour large dipoles more than r²SCAN's do, so it probably exaggerates differences between layers. The slab's free faces can set its gap. The melt's height is fixed by an assumed volume for each oxide, which the added thickness mostly repeats.", "note": "This is one small glass. Its step scatters from glass to glass by 0.6 to 1.2 V, depending on the layer, so only the mean of many is a prediction. A state's shares are as our DFT code divides it among the atoms, and another division would give other shares.", "caution": "Some of these results are doubtful; see the notes after them.", "zero_of_the_shifts": "The blank only adds HfO₂ to HfO₂, which should shift nothing, yet its vacuum step lies 0.26 ± 0.05 V from that of the stack with no layer, for an unknown cause. So the zero of these shifts is unsure by about that much, and those from the blank were mostly more negative than the measured ones.", "threshold_shift_of_all_cells_V": {"mean": -0.443, "standard_error": 0.072, "cells": 127, "mean_from_the_stack_with_no_layer": -0.181}, "r2SCAN": {"vacuum_step_hafnia_less_silica_eV": -1.139, "slab_gap_eV": 3.233, "highest_filled_state_shares": {"Si": 0.0, "O": 0.96, "Hf": 0.04, "Nd": 0.0, "In": 0.0}, "lowest_empty_state_shares": {"Si": 0.03, "O": 0.57, "Hf": 0.04, "Nd": 0.02, "In": 0.34}, "threshold_shift_V": -0.334, "largest_force_left_eV_per_angstrom": 0.103, "dopants": {"In": {"effective_coordination_number": 4.33, "oxygen_bond_angstrom": 2.1, "share_of_its_oxygens_on_Si": 0.53, "share_of_its_oxygens_on_Hf": 0.47}, "Nd": {"effective_coordination_number": 5.76, "oxygen_bond_angstrom": 2.395, "share_of_its_oxygens_on_Si": 0.18, "share_of_its_oxygens_on_Hf": 0.82}}, "Si_O_Si_bridges": 43, "oxygens_on_one_Si": 10, "O_O_bonds": 0}, "structure_from_the_learned_potentials": {"cell_angstrom": [10.5, 10.5, 29.0], "elements": "Si Si O O O O O Si O O Si O O O Si O O O Si O O Si Si O O O O Si O O O O Si O Si O Si O Si O O O O O Si O Si Si Si O O Si Si O O O O O O Si O O O O O Si O Si Si O Si O O O O Hf O Hf Hf Hf O O O O O O Hf Hf Hf O O O Hf Hf Hf O O O O O Hf O O O O Hf Hf O O Hf O Hf O O O Hf Hf O O O Hf Hf O O Hf O Hf Hf O Hf O Hf O O O O O O O O O O O O Nd In O In O O O O Nd O In O O Nd In O O Nd O O", "tags": "00011101010000001100100100011011000111101101111110000000010110110001011022212212211211211212211211212222111122221212121212111122212211111111222211111111111111111111", "positions_angstrom": [[7.484, 8.54, 6.122], [7.099, 0.85, 6.11], [1.597, 6.34, 5.779], [3.293, 10.284, 11.984], [9.788, 5.771, 16.048], [9.441, 8.114, 10.852], [4.735, 9.194, 8.788], [2.077, 9.331, 11.508], [6.748, 2.186, 5.244], [8.434, 0.003, 11.467], [2.865, 2.581, 6.246], [6.34, 3.605, 7.354], [8.898, 7.745, 6.168], [1.711, 3.65, 5.81], [1.023, 4.974, 6.421], [5.766, 0.5, 7.01], [4.368, 6.429, 10.751], [6.753, 6.217, 12.113], [5.43, 6.338, 5.885], [4.28, 2.982, 5.606], [6.41, 8.935, 11.956], [6.027, 9.98, 8.26], [9.657, 0.68, 7.94], [1.607, 6.524, 14.598], [5.428, 6.012, 7.5], [2.886, 7.628, 7.736], [1.308, 4.886, 8.023], [2.968, 5.579, 10.725], [1.609, 6.25, 10.174], [9.919, 5.189, 6.229], [6.652, 0.066, 9.632], [9.023, 4.902, 12.866], [6.574, 5.019, 8.137], [10.076, 2.051, 8.735], [5.82, 3.424, 5.813], [1.516, 2.732, 10.134], [6.798, 10.341, 11.253], [5.754, 0.935, 11.917], [2.636, 6.778, 13.369], [6.456, 7.503, 5.455], [3.886, 1.685, 10.221], [10.053, 4.604, 9.777], [7.07, 8.876, 7.67], [2.053, 8.087, 12.584], [5.706, 5.54, 11.082], [6.417, 4.97, 9.737], [9.598, 3.366, 13.023], [4.129, 1.186, 11.771], [9.649, 9.687, 10.676], [3.097, 2.569, 7.846], [2.08, 8.963, 5.65], [1.762, 10.338, 6.48], [2.645, 7.499, 6.131], [8.332, 1.097, 7.13], [2.472, 10.2, 7.924], [7.482, 9.965, 5.31], [10.321, 6.966, 8.18], [2.485, 8.717, 10.082], [4.007, 6.961, 5.442], [0.501, 5.766, 9.1], [3.552, 2.14, 12.903], [2.395, 1.121, 5.726], [9.582, 10.064, 9.095], [3.446, 4.278, 9.905], [0.201, 0.15, 6.81], [9.241, 6.435, 7.058], [7.943, 5.784, 7.75], [10.436, 3.007, 10.019], [3.154, 8.936, 8.658], [0.626, 10.06, 11.349], [2.975, 2.779, 9.454], [5.884, 4.93, 5.157], [5.592, 4.176, 21.826], [5.594, 7.677, 21.82], [8.119, 0.683, 22.02], [6.409, 7.754, 19.408], [8.116, 7.681, 22.017], [4.335, 0.676, 23.403], [9.208, 1.012, 20.026], [9.585, 4.179, 23.415], [2.865, 7.674, 22.01], [1.266, 7.219, 17.726], [2.033, 1.334, 17.302], [0.344, 0.69, 21.822], [10.153, 0.489, 15.845], [9.934, 5.404, 19.108], [4.336, 4.175, 23.409], [7.199, 2.135, 15.573], [10.386, 1.751, 17.305], [5.625, 2.429, 23.783], [8.597, 2.838, 16.771], [0.341, 4.177, 21.832], [9.585, 7.68, 23.404], [0.913, 4.723, 15.472], [2.505, 7.684, 19.197], [3.186, 2.422, 23.838], [1.993, 9.329, 20.204], [5.754, 1.418, 16.985], [0.377, 9.431, 23.766], [0.217, 0.387, 18.85], [1.753, 9.427, 22.299], [0.343, 7.676, 21.822], [2.869, 0.68, 22.013], [3.186, 9.425, 23.824], [9.817, 2.766, 19.374], [6.253, 0.626, 19.108], [1.041, 4.186, 19.455], [9.644, 8.68, 16.968], [8.435, 5.935, 23.837], [9.588, 0.681, 23.407], [5.596, 0.687, 21.824], [1.749, 2.427, 22.312], [0.342, 3.46, 14.06], [5.624, 9.428, 23.771], [1.886, 5.976, 20.211], [7.001, 5.929, 22.309], [8.632, 9.445, 15.431], [8.116, 4.18, 22.029], [1.789, 2.352, 20.176], [3.186, 5.93, 23.835], [2.32, 0.586, 19.201], [7.004, 9.431, 22.307], [7.093, 9.521, 20.23], [6.604, 5.832, 20.24], [4.64, 4.946, 19.925], [7.246, 2.162, 20.194], [4.334, 7.674, 23.399], [1.749, 5.924, 22.311], [8.438, 9.43, 23.835], [9.712, 6.822, 17.665], [0.375, 5.932, 23.783], [7.001, 2.431, 22.314], [5.87, 9.261, 18.115], [10.008, 8.8, 14.223], [5.581, 4.023, 18.541], [2.925, 9.312, 17.824], [4.438, 6.911, 19.22], [7.232, 0.303, 15.011], [7.33, 8.073, 14.62], [5.851, 3.563, 14.817], [8.437, 2.429, 23.843], [5.625, 5.928, 23.775], [0.377, 2.426, 23.786], [2.865, 4.176, 22.026], [7.925, 4.195, 18.915], [5.464, 8.485, 13.744], [2.589, 5.393, 12.355], [4.618, 10.035, 16.723], [5.318, 4.212, 12.007], [2.905, 4.196, 15.346], [4.275, 1.079, 19.085], [0.872, 3.71, 17.292], [3.815, 2.994, 17.156], [3.051, 4.266, 18.876], [7.019, 4.377, 13.267], [9.853, 2.723, 11.534], [7.755, 6.955, 18.226], [8.812, 7.328, 12.797], [3.954, 3.959, 13.617], [8.196, 0.662, 18.374], [8.277, 2.673, 13.744], [1.322, 9.045, 15.872], [3.981, 9.373, 14.954], [4.199, 6.8, 13.743]]}, "structure_after_r2SCAN": {"cell_angstrom": [10.5, 10.5, 29.0], "elements": "Si Si O O O O O Si O O Si O O O Si O O O Si O O Si Si O O O O Si O O O O Si O Si O Si O Si O O O O O Si O Si Si Si O O Si Si O O O O O O Si O O O O O Si O Si Si O Si O O O O Hf O Hf Hf Hf O O O O O O Hf Hf Hf O O O Hf Hf Hf O O O O O Hf O O O O Hf Hf O O Hf O Hf O O O Hf Hf O O O Hf Hf O O Hf O Hf Hf O Hf O Hf O O O O O O O O O O O O Nd In O In O O O O Nd O In O O Nd In O O Nd O O", "tags": "00011101010000001100100100011011000111101101111110000000010110110001011022212212211211211212211211212222111122221212121212111122212211111111222211111111111111111111", "positions_angstrom": [[7.484, 8.54, 6.122], [7.099, 0.85, 6.11], [1.597, 6.34, 5.779], [3.357, 10.288, 11.858], [9.654, 5.662, 15.638], [9.549, 8.104, 10.808], [4.735, 9.194, 8.788], [2.113, 9.351, 11.47], [6.748, 2.186, 5.244], [8.475, -0.013, 11.438], [2.865, 2.581, 6.246], [6.34, 3.605, 7.354], [8.898, 7.745, 6.168], [1.711, 3.65, 5.81], [1.023, 4.974, 6.421], [5.766, 0.5, 7.01], [4.365, 6.444, 10.693], [6.663, 6.242, 12.123], [5.43, 6.338, 5.885], [4.28, 2.982, 5.606], [6.46, 8.888, 11.803], [6.027, 9.98, 8.26], [9.657, 0.68, 7.94], [1.606, 6.52, 14.449], [5.428, 6.012, 7.5], [2.886, 7.628, 7.736], [1.308, 4.886, 8.023], [2.969, 5.598, 10.632], [1.613, 6.285, 10.122], [9.919, 5.189, 6.229], [6.678, 0.103, 9.592], [8.983, 4.874, 12.707], [6.574, 5.019, 8.137], [10.076, 2.051, 8.735], [5.82, 3.424, 5.813], [1.542, 2.75, 10.122], [6.849, 10.336, 11.204], [5.81, 0.914, 11.891], [2.673, 6.739, 13.255], [6.456, 7.503, 5.455], [3.949, 1.751, 10.217], [10.066, 4.608, 9.77], [7.07, 8.876, 7.67], [2.139, 8.106, 12.547], [5.685, 5.535, 11.044], [6.451, 4.986, 9.73], [9.538, 3.334, 12.892], [4.196, 1.186, 11.742], [9.703, 9.682, 10.671], [3.097, 2.569, 7.846], [2.08, 8.963, 5.65], [1.762, 10.338, 6.48], [2.645, 7.499, 6.131], [8.332, 1.097, 7.13], [2.472, 10.2, 7.924], [7.482, 9.965, 5.31], [10.321, 6.966, 8.18], [2.471, 8.688, 10.058], [4.007, 6.961, 5.442], [0.495, 5.773, 9.088], [3.626, 2.085, 12.923], [2.395, 1.121, 5.726], [9.608, 10.065, 9.09], [3.462, 4.314, 9.81], [0.201, 0.15, 6.81], [9.241, 6.435, 7.058], [7.943, 5.784, 7.75], [10.459, 3.008, 9.984], [3.154, 8.936, 8.658], [0.673, 10.092, 11.339], [3.0, 2.795, 9.441], [5.884, 4.93, 5.157], [5.528, 3.937, 21.352], [5.53, 7.438, 21.345], [8.056, 0.444, 21.546], [6.295, 7.53, 18.954], [8.053, 7.442, 21.543], [4.272, 0.437, 22.929], [9.097, 0.726, 19.54], [9.521, 3.94, 22.941], [2.802, 7.434, 21.536], [1.203, 6.888, 17.25], [1.989, 1.208, 16.912], [0.281, 0.45, 21.348], [10.079, 0.374, 15.466], [9.805, 5.196, 18.706], [4.273, 3.935, 22.935], [7.118, 1.982, 15.304], [10.353, 1.621, 16.904], [5.562, 2.189, 23.309], [8.496, 2.716, 16.5], [0.277, 3.938, 21.358], [9.522, 7.441, 22.93], [0.893, 4.69, 15.276], [2.422, 7.432, 18.722], [3.122, 2.183, 23.364], [1.903, 9.073, 19.745], [5.635, 1.226, 16.611], [0.313, 9.192, 23.292], [0.139, 0.192, 18.388], [1.69, 9.188, 21.825], [0.28, 7.436, 21.347], [2.806, 0.441, 21.539], [3.123, 9.185, 23.35], [9.713, 2.512, 18.97], [6.145, 0.387, 18.686], [0.941, 3.978, 19.061], [9.664, 8.536, 16.716], [8.372, 5.696, 23.363], [9.525, 0.442, 22.933], [5.532, 0.448, 21.35], [1.686, 2.188, 21.838], [0.294, 3.406, 13.912], [5.561, 9.189, 23.297], [1.767, 5.775, 19.753], [6.938, 5.69, 21.834], [8.599, 9.355, 15.22], [8.053, 3.941, 21.555], [1.7, 2.129, 19.729], [3.123, 5.69, 23.361], [2.211, 0.361, 18.788], [6.94, 9.192, 21.833], [7.045, 9.284, 19.765], [6.556, 5.6, 19.775], [4.599, 4.707, 19.468], [7.168, 1.918, 19.723], [4.27, 7.435, 22.924], [1.685, 5.685, 21.837], [8.374, 9.191, 23.361], [9.577, 6.637, 17.295], [0.312, 5.692, 23.309], [6.938, 2.192, 21.84], [5.697, 9.046, 17.717], [9.936, 8.652, 13.983], [5.535, 3.781, 18.096], [2.758, 9.098, 17.392], [4.349, 6.67, 18.766], [7.199, 0.174, 14.677], [7.324, 7.922, 14.458], [5.799, 3.515, 14.721], [8.374, 2.19, 23.368], [5.561, 5.689, 23.301], [0.314, 2.187, 23.312], [2.802, 3.937, 21.552], [7.864, 3.933, 18.538], [5.497, 8.334, 13.55], [2.556, 5.372, 12.241], [4.429, 9.909, 16.373], [5.33, 4.181, 11.917], [2.864, 4.156, 15.184], [4.166, 0.836, 18.638], [0.762, 3.578, 16.972], [3.78, 2.786, 16.804], [2.986, 4.033, 18.505], [6.991, 4.422, 13.265], [9.83, 2.663, 11.442], [7.618, 6.762, 17.748], [8.757, 7.232, 12.644], [3.954, 3.977, 13.492], [8.078, 0.39, 17.876], [8.2, 2.651, 13.566], [1.235, 8.757, 15.516], [3.903, 9.214, 14.593], [4.227, 6.625, 13.643]]}, "notes_on_the_results": {"known_limit": "Where our DFT code holds a lanthanide's 4f shell in the core, it uses pslibrary's PAW files with an added f projector. That projector was set by agreement with VASP, so a repeat in VASP isn't wholly independent. "}, "run_times": ["melt and quench of 2 cells with the learned potential PET-MAD, 64 runs (164 atoms): 2,757 to 4,960 s each on 4 vCPUs (AMD EPYC, Intel Xeon).", "r²SCAN relaxation in our DFT code, 127 runs (164 atoms): 118 to 1,465 s each on 16 vCPUs (AMD EPYC, Intel Xeon).", "HSE06 single point in our DFT code, 4 runs (164 atoms): 840 to 1,235 s each on 16 vCPUs (Intel Xeon)."]}